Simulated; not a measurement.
{"material": "La₃In on ZnO(10-10)", "family": "contacts to zinc oxide and gallium oxide", "design": {"semiconductor": "ZnO", "face": "(10-10)", "contact": "La3In"}, "name": "La₃In on ZnO(10-10)", "semiconductor": "ZnO", "semiconductor_face": "(10-10)", "contact": "La3In", "contact_structure": "relaxed from COD 1538828", "contact_space_group": "Pm-3m", "spin": "none, so any magnetic order is left out", "terminating_element": null, "segregated_element": null, "method": "Periodic cells of alternating semiconductor and contact, each with two interfaces and its own orientation of the contact, which takes the strain. The learned potential PET-MAD chose each cell's endings and arrangement. Our DFT code then relaxed all but the semiconductor's middle in r²SCAN (PAW, 480 eV). A barrier joins r²SCAN's Fermi level to the bulk's HSE06 band edges through the electrostatic potential in that middle, with spin–orbit coupling in the valence edge. It and the interface energy are means of the cell's two interfaces. The interface energy is against the bulk semiconductor and the strained contact, whose strain energy is the learned potential's, at the chemical potentials given, which are in the middle of any range that is left free, and against the pure element for any added atoms. That with no reservoir has each cell at the potentials that favour it least, of those that the two crystals allow. A relaxation has settled once its forces are under 0.12 eV/Å and the next step promises under 0.03 eV, or once they are under 0.35 eV/Å and two steps have gained under 0.03 eV.", "check_against_measurements": {"summary": "This method failed its comparison with measurements on such contacts. Against published electron barriers of 28 contacts on ZnO and β-Ga₂O₃, it was 0.57 eV off (root mean square), and 0.28 eV too low on average. The difference between two contacts was 0.75 eV off, which is worse than the 0.25 eV of predicting none, as it makes barriers vary with the metal far more than measured ones do. Compounds and interface energies are unchecked. That comparison came before the search was made to favour stoichiometric faces, and a rerun of most of its cases was still worse than predicting none. The calculated gaps of ZnO and β-Ga₂O₃ are only 2.50 and 4.19 eV, against a measured 3.35 (as quoted in Allen's thesis, University of Canterbury, 2008) and 4.88 (as quoted by Mock et al., Physical Review B 96, 245205, 2017), so hole barriers are probably too low. So these values are this method's, and aren't known to be a real contact's.", "properties": {}}, "notes": ["every interface is clean and at 0 K; the search lets the outer 3 to 4 Å of each crystal mix, which for a reactive metal can take up most or all of the contact, as that may be only 11 Å thick", "the search is short and can miss the lowest arrangement, and the barriers have no image lowering or band bending", "the k-mesh is shifted to leave out the zone's centre, so states at a band's very edge aren't sampled; a negative barrier means that the Fermi level lies in the band, and its size is rough", "VASP supplied the band edges' small steps from the k-mesh to the true extrema, and the spin–orbit shift", "in choosing the cells, any more or less O than a stoichiometric face has was priced at whichever end of the semiconductor's range of chemical potentials favours it least"], "caution": "Some of these results are doubtful; see the notes after them.", "electron_barrier_eV": -0.36, "hole_barrier_eV": 2.86, "hse06_band_gap_eV": 2.5, "interface_energy_J_per_m2": -5.5, "interface_energy_with_no_reservoir_J_per_m2": -3.53, "values_are": "means over the cells", "cells_without_a_result": 0, "barrier_standard_error_eV": 0.27, "barrier_standard_error_is": "from the 0.27 eV by which such a contact's cells usually scatter", "chemical_potentials_against_the_elements_eV": {"Zn": -1.64, "O": -1.64, "La": -0.26, "In": -0.79}, "cells": [{"contact_face": "(100)", "contact_strains_percent": [3.0, -4.3], "area_angstrom2": 50.8, "formula": "In6La22O55Zn48", "electron_barrier_eV": -0.36, "hole_barrier_eV": 2.86, "interface_energy_J_per_m2": -5.5, "rough_electron_barriers_at_the_semiconductors_upper_and_lower_faces_from_the_field_in_its_middle_eV": [-0.2, -0.52], "k_mesh": [6, 4, 1], "largest_force_eV_per_angstrom": 0.109, "relaxation_settled": true, "thickest_mixed_layer_angstrom": 5.3, "contact_atoms": 28, "contact_atoms_over_3.6_angstrom_from_the_semiconductors": 10, "structure_from_the_learned_potential": {"lattice_angstrom": [[0.0, 5.226, 0.0], [-9.716, 0.0, 0.0], [-1.699, 0.061, 42.745]], "species": ["Zn", "In", "In", "La", "Zn", "La", "La", "O", "La", "O", "O", "O", "O", "La", "La", "Zn", "Zn", "O", "O", "Zn", "O", "O", "O", "O", "Zn", "Zn", "Zn", "O", "Zn", "Zn", "Zn", "O", "O", "O", "O", "O", "Zn", "Zn", "Zn", "Zn", "O", "Zn", "O", "Zn", "O", "Zn", "O", "Zn", "O", "Zn", "O", "Zn", "O", "Zn", "O", "Zn", "O", "Zn", "O", "Zn", "O", "Zn", "O", "Zn", "O", "Zn", "O", "Zn", "O", "Zn", "O", "Zn", "O", "Zn", "O", "Zn", "O", "Zn", "O", "Zn", "O", "Zn", "O", "Zn", "O", "Zn", "O", "Zn", "Zn", "Zn", "O", "O", "O", "Zn", "Zn", "O", "O", "O", "Zn", "Zn", "Zn", "O", "Zn", "Zn", "O", "La", "O", "La", "La", "O", "O", "O", "O", "La", "O", "La", "La", "In", "In", "La", "La", "La", "La", "La", "In", "La", "In", "La", "La", "La", "La"], "cartesian_positions_angstrom": [[-5.88, 3.144, -17.215], [-2.778, 5.076, -16.96], [-8.117, 5.144, -16.884], [-0.42, 2.539, -16.476], [-7.305, 2.325, -15.387], [-3.544, 2.486, -15.39], [-5.884, 4.934, -14.215], [-1.403, 2.216, -14.211], [-0.18, 0.174, -13.683], [-4.641, 3.163, -13.454], [-7.829, 0.172, -12.443], [-4.906, 0.674, -12.173], [-1.715, 0.117, -12.119], [-6.619, 2.239, -12.02], [-2.928, 2.135, -12.045], [-8.107, 4.998, -10.409], [-4.855, 5.027, -10.379], [-4.875, 3.04, -10.33], [-8.001, 3.032, -10.265], [-1.602, 4.941, -10.196], [-1.716, 2.978, -10.179], [-6.493, 0.532, -9.486], [-3.265, 0.504, -9.416], [-9.67, 0.444, -9.436], [-9.698, 2.432, -9.383], [-6.442, 2.484, -9.105], [-3.328, 2.468, -9.107], [-9.71, 3.154, -7.549], [-6.489, 5.202, -7.498], [-9.701, 5.137, -7.49], [-3.24, 5.184, -7.448], [-6.471, 3.231, -7.384], [-3.254, 3.213, -7.375], [-4.873, 0.609, -6.58], [-1.6, 0.585, -6.586], [-8.1, 0.596, -6.58], [-1.576, 2.566, -6.514], [-8.139, 2.573, -6.501], [-4.866, 2.575, -6.432], [-4.861, 0.015, -4.65], [-4.859, 3.268, -4.64], [-1.617, 0.0, -4.658], [-1.614, 3.244, -4.691], [-8.097, 0.004, -4.657], [-8.101, 3.249, -4.684], [-6.478, 2.62, -3.74], [-6.478, 0.64, -3.74], [-3.239, 2.62, -3.74], [-3.239, 0.64, -3.74], [0.0, 2.62, -3.74], [0.0, 0.64, -3.74], [-3.239, 0.008, -1.87], [-3.239, 3.253, -1.87], [0.0, 0.008, -1.87], [0.0, 3.253, -1.87], [-6.478, 0.008, -1.87], [-6.478, 3.253, -1.87], [-4.858, 2.62, -0.935], [-4.858, 0.64, -0.935], [-1.619, 2.62, -0.935], [-1.619, 0.64, -0.935], [-8.097, 2.62, -0.935], [-8.097, 0.64, -0.935], [-1.619, 0.008, 0.935], [-1.619, 3.253, 0.935], [-8.097, 0.008, 0.935], [-8.097, 3.253, 0.935], [-4.858, 0.008, 0.935], [-4.858, 3.253, 0.935], [-3.239, 2.62, 1.87], [-3.239, 0.64, 1.87], [0.0, 2.62, 1.87], [0.0, 0.64, 1.87], [-6.478, 2.62, 1.87], [-6.478, 0.64, 1.87], [0.0, 0.008, 3.74], [0.0, 3.253, 3.74], [-6.478, 0.008, 3.74], [-6.478, 3.253, 3.74], [-3.239, 0.008, 3.74], [-3.239, 3.253, 3.74], [-1.605, 2.629, 4.659], [-1.617, 0.643, 4.711], [-8.113, 2.624, 4.669], [-8.103, 0.636, 4.697], [-4.858, 2.596, 4.594], [-4.855, 0.626, 4.667], [-4.857, 5.174, 6.482], [-8.19, 5.219, 6.539], [-1.534, 0.048, 6.572], [-4.848, 3.188, 6.494], [-1.555, 3.277, 6.55], [-8.174, 3.228, 6.574], [-6.524, 2.458, 7.261], [-3.17, 2.647, 7.353], [-6.47, 0.497, 7.427], [-3.228, 0.664, 7.477], [-0.003, 0.732, 7.642], [-0.023, 2.738, 7.774], [-3.466, 4.896, 9.105], [-6.991, 4.909, 9.195], [-6.376, 2.976, 9.175], [-9.557, 4.783, 9.324], [-4.546, 2.782, 9.481], [-3.999, 1.124, 10.375], [-7.782, 2.225, 10.859], [-0.085, 0.966, 10.875], [-1.956, 2.272, 10.885], [-4.654, 0.168, 12.5], [-6.781, 1.073, 12.64], [-1.732, 3.653, 12.643], [-8.308, 3.407, 12.797], [-2.479, 1.092, 12.866], [-0.097, 5.108, 12.959], [-4.774, 3.155, 13.301], [-6.838, 2.68, 14.364], [-2.762, 2.693, 14.484], [-4.794, 0.247, 16.063], [-9.745, 0.38, 16.13], [-7.245, 0.18, 18.202], [-4.82, 2.883, 18.303], [-2.433, 0.248, 18.338], [-9.642, 2.94, 18.101], [-7.238, 2.901, 20.928], [-4.875, 0.225, 20.881], [-2.311, 2.885, 20.918], [-9.602, 0.239, 20.837], [-7.131, 0.432, 23.887], [-5.016, 2.688, 23.394], [-2.41, 0.106, 23.28], [-9.575, 2.776, 23.227]]}, "structure_relaxed_in_r2scan": {"lattice_angstrom": [[0.0, 5.226, 0.0], [-9.716, 0.0, 0.0], [-1.646, -0.044, 42.89]], "species": ["Zn", "In", "In", "La", "Zn", "La", "La", "O", "La", "O", "O", "O", "O", "La", "La", "Zn", "Zn", "O", "O", "Zn", "O", "O", "O", "O", "Zn", "Zn", "Zn", "O", "Zn", "Zn", "Zn", "O", "O", "O", "O", "O", "Zn", "Zn", "Zn", "Zn", "O", "Zn", "O", "Zn", "O", "Zn", "O", "Zn", "O", "Zn", "O", "Zn", "O", "Zn", "O", "Zn", "O", "Zn", "O", "Zn", "O", "Zn", "O", "Zn", "O", "Zn", "O", "Zn", "O", "Zn", "O", "Zn", "O", "Zn", "O", "Zn", "O", "Zn", "O", "Zn", "O", "Zn", "O", "Zn", "O", "Zn", "O", "Zn", "Zn", "Zn", "O", "O", "O", "Zn", "Zn", "O", "O", "O", "Zn", "Zn", "Zn", "O", "Zn", "Zn", "O", "La", "O", "La", "La", "O", "O", "O", "O", "La", "O", "La", "La", "In", "In", "La", "La", "La", "La", "La", "In", "La", "In", "La", "La", "La", "La"], "cartesian_positions_angstrom": [[-5.825, 3.384, -17.365], [-2.91, 5.031, -17.01], [-8.104, 5.156, -16.944], [-0.468, 2.598, -16.448], [-7.208, 2.306, -15.585], [-3.645, 2.441, -15.432], [-5.92, 4.907, -14.24], [-1.434, 2.219, -14.212], [-0.186, 0.176, -13.693], [-4.568, 3.21, -13.464], [-7.86, 0.214, -12.442], [-4.915, 0.689, -12.195], [-1.69, 0.135, -12.123], [-6.602, 2.254, -12.061], [-2.905, 2.154, -12.073], [-8.096, 5.016, -10.431], [-4.853, 5.049, -10.401], [-4.874, 3.068, -10.345], [-8.004, 3.047, -10.315], [-1.598, 4.962, -10.201], [-1.717, 3.002, -10.201], [-6.489, 0.545, -9.491], [-3.265, 0.527, -9.434], [-9.658, 0.459, -9.451], [-9.692, 2.443, -9.406], [-6.449, 2.506, -9.133], [-3.331, 2.493, -9.121], [-9.707, 3.165, -7.562], [-6.486, 5.214, -7.517], [-9.694, 5.149, -7.512], [-3.242, 5.202, -7.469], [-6.475, 3.242, -7.4], [-3.253, 3.23, -7.382], [-4.871, 0.621, -6.582], [-1.597, 0.596, -6.597], [-8.097, 0.604, -6.584], [-1.573, 2.578, -6.526], [-8.137, 2.582, -6.512], [-4.869, 2.59, -6.442], [-4.86, 0.018, -4.665], [-4.859, 3.27, -4.637], [-1.617, 0.005, -4.676], [-1.615, 3.247, -4.69], [-8.096, 0.006, -4.671], [-8.101, 3.25, -4.682], [-6.478, 2.62, -3.74], [-6.478, 0.64, -3.74], [-3.239, 2.62, -3.74], [-3.239, 0.64, -3.74], [0.0, 2.62, -3.74], [0.0, 0.64, -3.74], [-3.239, 0.008, -1.87], [-3.239, 3.253, -1.87], [0.0, 0.008, -1.87], [0.0, 3.253, -1.87], [-6.478, 0.008, -1.87], [-6.478, 3.253, -1.87], [-4.858, 2.62, -0.935], [-4.858, 0.64, -0.935], [-1.619, 2.62, -0.935], [-1.619, 0.64, -0.935], [-8.097, 2.62, -0.935], [-8.097, 0.64, -0.935], [-1.619, 0.008, 0.935], [-1.619, 3.253, 0.935], [-8.097, 0.008, 0.935], [-8.097, 3.253, 0.935], [-4.858, 0.008, 0.935], [-4.858, 3.253, 0.935], [-3.239, 2.62, 1.87], [-3.239, 0.64, 1.87], [0.0, 2.62, 1.87], [0.0, 0.64, 1.87], [-6.478, 2.62, 1.87], [-6.478, 0.64, 1.87], [0.0, 0.008, 3.74], [0.0, 3.253, 3.74], [-6.478, 0.008, 3.74], [-6.478, 3.253, 3.74], [-3.239, 0.008, 3.74], [-3.239, 3.253, 3.74], [-1.605, 2.63, 4.68], [-1.617, 0.644, 4.711], [-8.115, 2.621, 4.679], [-8.103, 0.633, 4.695], [-4.855, 2.592, 4.601], [-4.854, 0.623, 4.661], [-4.841, 5.163, 6.485], [-8.191, 5.218, 6.549], [-1.548, 0.064, 6.598], [-4.861, 3.184, 6.483], [-1.578, 3.296, 6.556], [-8.161, 3.221, 6.57], [-6.518, 2.432, 7.279], [-3.198, 2.661, 7.375], [-6.465, 0.464, 7.421], [-3.241, 0.678, 7.498], [0.001, 0.753, 7.63], [-0.029, 2.759, 7.76], [-3.552, 4.975, 9.168], [-6.948, 4.852, 9.178], [-6.349, 2.908, 9.179], [-9.483, 4.815, 9.329], [-4.514, 2.87, 9.594], [-3.92, 1.216, 10.439], [-7.718, 2.172, 10.916], [-0.062, 0.948, 10.878], [-1.898, 2.347, 11.019], [-4.547, 0.152, 12.546], [-6.723, 1.028, 12.722], [-1.811, 3.793, 12.744], [-8.403, 3.296, 12.856], [-2.418, 1.183, 12.985], [-0.034, 5.128, 13.024], [-4.775, 3.194, 13.432], [-6.828, 2.626, 14.408], [-2.744, 2.736, 14.597], [-4.798, 0.223, 16.203], [-9.696, 0.308, 16.249], [-7.228, 0.211, 18.347], [-4.775, 2.852, 18.302], [-2.435, 0.216, 18.44], [-9.702, 2.881, 18.182], [-7.32, 2.91, 20.968], [-4.857, 0.23, 20.994], [-2.355, 2.877, 20.986], [-9.645, 0.27, 20.926], [-7.192, 0.511, 23.806], [-4.926, 2.802, 23.361], [-2.387, 0.157, 23.521], [-9.666, 2.911, 23.269]]}}], "notes_on_the_results": {"notes": ["in cell 1 one or more of the contact's atoms have at least four O neighbours, as in their oxide, which the mixed layer's thickness can miss; the barrier is that of this reacted interface", "in cell 1 the two interfaces together hold much more O than the semiconductor's formula gives, as the search could add and remove atoms; a real contact with less O to draw on could have another barrier", "at electron barriers under 0.37 eV the Fermi level is inside r²SCAN's own conduction band, whose electrons may hold the barrier up", "in its cell the two crystals have mixed, so the interface isn't abrupt: the barrier there is that of the mixed layer found, and not of the contact's own crystal and face, and the interface energy includes the heat of that reaction, as far as this thin cell and short search let it go", "the search could add or remove atoms at the chemical potentials given, as if from a reservoir, and the interface energy includes what that gained; had the two crystals been their only source, with pure elements left over, the same cells would give −3.53 J/m², or less if those elements reacted in turn"]}, "run_times": ["structure search with the learned potential PET-MAD (131 atoms): 535 s on 16 vCPUs (AMD EPYC).", "r²SCAN relaxation in our DFT code (131 atoms): 331 s on 16 vCPUs (Intel Xeon).", "r²SCAN single point in our DFT code (131 atoms): 1,054 s on 16 vCPUs (AMD EPYC)."]}